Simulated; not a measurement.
{"formula": "BaSi4O9", "space_group": "P321", "property": "dielectric response", "method": {"name": "r²SCAN perturbation theory, at 0 K", "program": "dft", "known_error": "In our tests against measurements, in r²SCAN, electronic permittivities of main-group and closed-shell compounds were typically 4% too high (65 crystals), and static ones under 20 were 4% off (85, mostly measured at room temperature)."}, "notes": ["The indices and the reflectance, at normal incidence, hold well below the gap and above the vibrations, and the polarisability is by Clausius and Mossotti's relation. A single permittivity is a mean over directions, and the single index and the reflectance follow from the mean electronic permittivity. The principal indices are listed lowest first, and the birefringence is their spread.", "Tensors have x along a and y in the plane of a and b, and a Born tensor is that of the atom at its site's listed position, with a row for each direction of the field. An element's sites are numbered in the structure's order.", "The listed frequencies are harmonic, at Γ and transverse, with each degenerate set given once. Stability away from Γ wasn't calculated.", "The static permittivity is for a cell that keeps its shape, so it leaves out any part from a piezoelectric strain.", "The remaining notes are on the crystal's structure and ground state.", "The measured crystal that matches it was made under high pressure, and may be only metastable at normal pressure.", "A real form can lie above another if it is made at high pressure or temperature. DFT can also misrank two forms, as r²SCAN puts rutile above anatase, and hcp Co above bcc.", "The gap in r²SCAN is typically 20 to 30% too narrow, by our tests."], "values": {"static_permittivity": 8.57, "electronic_permittivity": 2.86, "ionic_permittivity": 5.7, "refractive_index": 1.69, "principal_refractive_indices": [1.667, 1.704, 1.704], "birefringence": 0.037, "reflectance_below_the_gap": 0.066, "electronic_polarisability_Å3_per_formula_unit": 15.0, "static_permittivity_tensor": [[8.27, 0, 0], [0, 8.27, 0], [0, 0, 9.17]], "electronic_permittivity_tensor": [[2.9, 0, 0], [0, 2.9, 0], [0, 0, 2.78]], "born_charges_e": [{"site": "Ba", "mean": 2.75, "tensor": [[3.1, 0, 0], [0, 2.87, -0.04], [0, -0.11, 2.29]]}, {"site": "Si1", "mean": 3.87, "tensor": [[3.6, 0, 0], [0, 3.6, 0], [0, 0, 4.43]]}, {"site": "Si2", "mean": 3.86, "tensor": [[3.59, -0.08, 0], [0.08, 3.59, 0], [0, 0, 4.41]]}, {"site": "Si3", "mean": 3.38, "tensor": [[3.78, 0, 0], [0, 3.16, 0.17], [0, -0.1, 3.2]]}, {"site": "Si4", "mean": 3.32, "tensor": [[3.7, 0.01, -0.02], [-0.09, 3.26, 0.11], [-0.04, 0.26, 2.99]]}, {"site": "O1", "mean": -1.81, "tensor": [[-1.56, 0, 0], [0, -2.61, -0.35], [0, -0.34, -1.26]]}, {"site": "O2", "mean": -1.88, "tensor": [[-1.72, -0.07, 0.4], [-0.07, -1.92, 0.34], [0.39, 0.32, -2.02]]}, {"site": "O3", "mean": -1.81, "tensor": [[-2.36, 0.53, 0.32], [0.55, -1.79, 0.14], [0.22, 0.16, -1.28]]}, {"site": "O4", "mean": -1.87, "tensor": [[-1.88, -0.06, 0.53], [-0.12, -1.7, -0.15], [0.52, -0.2, -2.04]]}, {"site": "O5", "mean": -1.84, "tensor": [[-1.96, 0, -0.5], [0.04, -1.59, -0.15], [-0.5, -0.18, -1.98]]}], "infrared_active_frequencies_cm-1": [58, 68, 87, 98, 113, 125, 158, 162, 167, 191, 206, 218, 231, 248, 257, 267, 284, 288, 294, 304, 333, 359, 368, 379, 392, 400, 450, 460, 463, 488, 492, 499, 505, 518, 519, 521, 529, 538, 569, 592, 602, 607, 632, 654, 686, 690, 736, 754, 778, 888, 910, 913, 927, 937, 961, 972, 973, 991, 1008, 1018, 1025, 1061, 1075], "permittivity_that_each_adds": [0.2, 1.05, 0.04, 0.0, 0.1, 1.42, 0.04, 0.02, 0.0, 0.0, 0.02, 0.02, 0.0, 0.03, 0.0, 0.01, 0.04, 0.03, 0.01, 0.04, 0.0, 0.02, 0.02, 0.0, 0.19, 0.68, 0.03, 0.02, 0.01, 0.0, 0.12, 0.07, 0.02, 0.19, 0.0, 0.0, 0.03, 0.05, 0.01, 0.0, 0.08, 0.09, 0.0, 0.0, 0.01, 0.0, 0.03, 0.37, 0.01, 0.09, 0.14, 0.06, 0.03, 0.05, 0.04, 0.1, 0.01, 0.01, 0.0, 0.06, 0.03, 0.0, 0.0], "other_optical_frequencies_cm-1": [104, 125, 164, 276, 315, 352, 413, 503, 519, 585, 593, 603, 654, 683, 742, 957, 971, 1027, 1059], "highest_polar_longitudinal_frequency_cm-1": 1105}, "structure": {"cell": {"a": 11.266, "c": 4.487}, "sites": [["Ba", "3e", 0.3343, 0, 0], ["Si", "1a", 0, 0, 0], ["Si", "2d", "1/3", "2/3", 0.9032], ["Si", "3f", 0.8188, 0, 0.5], ["Si", "6g", 0.1477, 0.6649, 0.4125], ["O", "3f", 0.5289, 0, 0.5], ["O", "6g", 0.0713, 0.1491, 0.7657], ["O", "6g", 0.1114, 0.7863, 0.33], ["O", "6g", 0.186, 0.6018, 0.1308], ["O", "6g", 0.2586, 0.7406, 0.6759]], "relaxed_in": "r²SCAN", "starting_structure": "a measured one from the Crystallography Open Database"}, "ground_state": {"method": "r²SCAN", "program": "dft", "energy_above_hull_meV_per_atom": 30, "magnetic_order": "none"}, "notes_on_the_results": {"notes": ["Of the 5.70 that the ions add to the mean permittivity, 1.42 comes from the vibration at 125 cm⁻¹ (kinetic energy 65% Ba, 21% O and 15% Si), 1.05 from that at 68 cm⁻¹ (68% Ba, 19% O and 13% Si) and 0.68 from that at 400 cm⁻¹ (51% O and 49% Si). The lowest vibration that adds 0.1 or more is at 58 cm⁻¹ (99% Ba), and adds 0.20. The polar vibrations' mean frequency, weighted by what each adds and taken over inverse squares, is 119 cm⁻¹.", "The lowest optical vibration's kinetic energy is 99% Ba, and the highest one's 70% O and 30% Si.", "The remaining notes are on the crystal's structure and ground state.", "The crystal's relaxation began in space group P3 with 42 atoms in the primitive cell, and ended within 0.03 Å of the higher symmetry of space group P321.", "Another structure of this formula, one from the Materials Project in space group P-6c2, lies 21 meV per atom below the crystal."]}, "run_times": {"this_property": ["r²SCAN DFPT Γ-point phonons, permittivity and Born charges with their ground state (42 atoms, 20 k-points): 46 min on 16 vCPUs (AMD EPYC)."]}}